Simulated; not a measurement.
{"title": "the first reaction of F₂ near the Si–Si back bond of (*Si)SiCl₃, on Si(100)-(2×1), with one Cl on each dimer atom (after 2 Cl₂)", "sort": "an etchant's first reaction at a bond", "process": "chemical etching, by neutral molecules or atoms in a vacuum, with no ions, light or solvent", "equation": "the surface + F₂(g) → F (on a further Si44) + F (on a further Si52), with the surface's Si44–Si52 parted", "notation": "A star marks an atom that is bound to the rest of the solid, a dot a dangling bond, and (g) one molecule or atom in the gas.", "surface": "Si(100)-(2×1), with one Cl on each dimer atom. The surface had already been through (*Si)₂(*SiCl)SiCl + Cl₂(g) → (*Si)₂SiCl₂ + *SiCl₂. Then came (*Si)₂SiCl₂ + Cl₂(g) → (*Si)SiCl₃ + *SiCl. Each earlier step gave the lowest such product that a search found, whatever its barrier.", "molecules": ["F₂, fluorine"], "method": {"slab": "The slab was cut from the bulk crystal, with 7 atomic layers and an H-capped back. The lowest 2 layers and their H are held. For this record DFT relaxed all but the 32 held atoms of the slab's 84 (Si₅₆H₁₆Cl₁₂), in a periodic cell of 10.87 by 10.87 Å at 90° (1.18 nm²) that is 27.5 Å high. The cell's sides and the held atoms' places were set beforehand, with our DFT code, another plane-wave PAW code.", "dft": "Plane-wave PAW DFT in VASP 6.6.1, with a cutoff of 500 eV, a 2×2 mesh of k-points shifted from Γ by 0.5 and 0.5 of a step, Gaussian smearing of 0.01 eV and a dipole correction. Each gas is one molecule in a box, at the same cutoff. The PAW datasets are VASP's Cl_h, F_GW_new, H_GW and Si, whose projectors are applied in real space on slabs. Structures were converged on r²SCAN+rVV10's own forces, to 0.03 eV/Å unless a doubt says otherwise, by our optimiser, in which a learned potential only chooses the next point. Each energy is then a single point from a fresh start, with its total moment held at a whole number. Where a closed shell on a slab had orbitals that polarise easily, or a narrow gap, a start with opposed moments was tried too, and a triplet if that won, if the gap was narrow or, in r²SCAN+rVV10, if one atom had filled and empty levels close together. A molecule with a small gap was tried at other total moments. Other methods began from r²SCAN+rVV10's moments, and on a slab kept an open shell's total. The lowest state is given, and that search can miss a lower one. The values in HSE06-D3(BJ), rev-vdW-DF2 and RPBE are such single points on r²SCAN+rVV10's structures, and not those methods' own minima or saddles. RPBE has no dispersion term, so can put a state that dispersion binds, as it does a large adsorbed molecule, far too high. Short launches in RPBE start each run, seed its spins, and print the charges of r²SCAN+rVV10's orbitals, which they then hold still. Their energies and forces, of which VASP can warn, aren't used. HSE06's exact exchange is on VASP's coarser grid (PRECFOCK = Fast), which by an estimate puts about 1% of such cases off by 0.02 to 0.05 eV, or over 10% of a small value.", "search": "Paths were searched with the potential PET-MAD (PET-MAD-S 1.6, learned from r²SCAN without spin), with D3(BJ) added. From 3 choices of reacting atoms it relaxed 112 poses with the bonds half made, tried to climb from 20 of them to saddles, and drove the bonds from 10 other starts, and found 10 paths, repeats included. The choices were of these sorts: end on; side on. 4 of the lowest paths were then tried in DFT. The record gives one that runs downhill from the gas if there is one, and otherwise the lowest, preferring those without side reactions. Each saddle has a negative curvature in DFT, and was followed down on both sides. A lower path, or another reaction altogether, may exist. Any barrier between the gas and the path's start wasn't searched for in DFT. Beside those counts, a second search from 40 new starts, with another learned potential, offered DFT no further path. Paths that begin after some other reaction were refused.", "clusters": "A value “on a cluster” is the slab's in HSE06-D3(BJ), plus the named method's less HSE06-D3(BJ)'s on H15Cl5F2Si10, which is cut from each structure around the reacting atoms, with H on its 15 cut bonds. A gas is its own cluster. Those runs are PySCF's, all-electron and scalar-relativistic (X2C), with density fitting and no counterpoise correction. The functionals are in x2c-TZVPPall with added diffuse functions, and the VV10 and rVV10 terms are evaluated on densities that were converged without them. Whatever the cluster leaves out, such as most of a molecule's binding by dispersion, stays the hybrid's. As a test of the cut, the change from r²SCAN+rVV10 to HSE06-D3(BJ) in the reaction energy differs by 0.04 eV between cluster and slab, or 1% of that value. In six steps of deposition, ωB97M-V's values on a cluster lay a mean 0.07 eV (6%) from its values on the whole slab in our DFT code, mostly binding more, and 0.19 eV (25%) for one adsorption.", "zero_point_terms": "They are harmonic, from the vibrations of 10 atoms at and around the reacting bonds, with all the others held. DFT's are from central differences of 0.03 Å, which soften the turning of an X–H, so that a free H₂'s or HF's reads up to about 200i cm⁻¹. "}, "known_errors": ["Where 17 saddles from the same search were set against experiments, mostly for small molecules on silicon and metals, r²SCAN+rVV10's energy from the gas was off by 0.38 eV on average (70% of their mean size), and too low in 16. Against seven measured activation energies of eliminations from silanes, halodisilanes and germanes in the gas, r²SCAN+rVV10 with zero-point terms was off by 0.18 eV on average (8%), and missed our mark on the changes between like reactions (0.28 eV off, or about 100% of their mean size). On those molecules ωB97M-V (7%) and CCSD(T) (5%) met our marks. The highest step of one atom's removal didn't predict the measured activation energies of eight whole etches of Si and SiO₂, and missed our mark. Three of those, all by halogens or their atoms, had a stage for which no path to a stable product was found, and the other five were off by 0.8 eV on average (about 80%). These checks, and any counts of repeated searches, are from calculations in our DFT code, another code. The quickest 26 of 28 steps that were searched afresh in both codes had the same sort of outcome, though in one a search found only a part of the path. Their r²SCAN+rVV10 barriers and other energies differed by a mean 0.018 eV (under 2%), and by at most 0.05 eV but for two reaction energies (0.13 and 0.28 eV), whose searches probably found different products. The other 2 weren't compared.", "In a random 44 steps with a whole barrier, a harder search from another seed moved that by a mean 0.04 eV (3%), and lowered no highest saddle by over 0.05 eV, but in two it found only a barrier 0.3 or 0.5 eV (5 or 48%) higher. Of eight with a partial or stray path, it lowered one by 1.05 eV (75% of those barriers' mean). Of 11 with no barrier, it gave a saddle in one. ", "Energies are electronic ones, extrapolated to no smearing, with no zero-point, thermal or entropy terms and no spin–orbit coupling. They hold for this slab and coverage, and the slab's size wasn't varied for this case.", "A surface that earlier steps prepared may not be in its lowest form. ", "Only this bond was searched, so the etchant may react more easily at another. "], "doubts": ["Some of these results are doubtful; see the notes after them."], "reacting_bonds": {"mechanism_searched": "A search for the cleavage of just this bond found no path from the whole etchant and surface. So this one asked only for one F–F bond's parting beside it, and the equation tells what followed.", "how_the_search_began": "side on", "bonds_to_break": ["F85–F86"], "pairs_that_the_search_drew_together": ["Si49–F85", "Si41–F86"], "bonds_free_to_break_or_stay": ["Si49–Si41"]}, "outcome": "One saddle was found on the path.", "values": [{"quantity": "barrier", "definition": "The energy of the saddle less that of the path's start.", "eV": {"r²SCAN+rVV10": 0.31, "HSE06-D3(BJ)": 0.99, "rev-vdW-DF2": 0.18, "RPBE": 0.73, "ωB97M-V on a cluster": null}, "agreement": "The slab's 3 methods with dispersion span 0.81 eV, or 261% of r²SCAN+rVV10's value.", "zero_point_term_to_add_eV": {"r²SCAN+rVV10": -0.02}}, {"quantity": "saddle's energy from the gas", "definition": "The energy of the saddle less that of the reactants apart. It's negative where the saddle lies below the gas's level.", "eV": {"r²SCAN+rVV10": 0.17, "HSE06-D3(BJ)": 0.95, "rev-vdW-DF2": 0.07, "RPBE": 0.82, "ωB97M-V on a cluster": null}, "agreement": "The slab's 3 methods with dispersion agree on the sign, and span 0.88 eV, or 518% of r²SCAN+rVV10's value. RPBE, without dispersion, has the same sign as r²SCAN+rVV10.", "zero_point_term_to_add_eV": {"r²SCAN+rVV10": 0.0}}, {"quantity": "reverse barrier", "definition": "The energy of the saddle less that of the path's end.", "eV": {"r²SCAN+rVV10": 7.14, "HSE06-D3(BJ)": 7.56, "rev-vdW-DF2": 6.55, "RPBE": 6.66, "ωB97M-V on a cluster": null}, "agreement": "The slab's 3 methods with dispersion span 1.01 eV, or 14% of r²SCAN+rVV10's value.", "zero_point_term_to_add_eV": {"r²SCAN+rVV10": -0.07}}, {"quantity": "largest rise", "definition": "Each method's own largest rise from one state to a later one, between the reactants and the products, among the states that it calculated. In r²SCAN+rVV10 it's from the path's start to the saddle.", "eV": {"r²SCAN+rVV10": 0.31, "HSE06-D3(BJ)": 0.99, "rev-vdW-DF2": 0.18, "RPBE": 0.82, "ωB97M-V on a cluster": null}, "agreement": "The slab's 3 methods with dispersion span 0.81 eV, or 261% of r²SCAN+rVV10's value.", "zero_point_term_to_add_eV": {"r²SCAN+rVV10": -0.02}}, {"quantity": "adsorption energy", "definition": "The energy of the path's start less that of the reactants apart. It's negative where the gas binds, before it reacts. Only places near the reacting sites were searched.", "eV": {"r²SCAN+rVV10": -0.14, "HSE06-D3(BJ)": -0.05, "rev-vdW-DF2": -0.1, "RPBE": 0.09, "ωB97M-V on a cluster": -0.06}, "agreement": "The slab's 3 methods with dispersion agree on the sign, and span 0.09 eV, or 64% of r²SCAN+rVV10's value. RPBE, without dispersion, has the opposite sign to r²SCAN+rVV10.", "zero_point_term_to_add_eV": {"r²SCAN+rVV10": 0.01}}, {"quantity": "reaction energy", "definition": "The energy of the path's end less that of the reactants apart. It's negative where the step releases energy. The product is the minimum in which this path ends, and may not be the lowest.", "eV": {"r²SCAN+rVV10": -6.97, "HSE06-D3(BJ)": -6.62, "rev-vdW-DF2": -6.47, "RPBE": -5.84, "ωB97M-V on a cluster": -7.07}, "agreement": "The slab's 3 methods with dispersion agree on the sign, and span 0.50 eV, or 7% of r²SCAN+rVV10's value. RPBE, without dispersion, has the same sign as r²SCAN+rVV10.", "zero_point_term_to_add_eV": {"r²SCAN+rVV10": 0.07}}], "notes": ["ωB97M-V on a cluster gave no energy for the saddle. A closed shell or a doublet on the cluster can't stand for the slab's spin.", "HSE06-D3(BJ)'s values, and any that build on them, are less sure for the saddle, where r²SCAN+rVV10's gap is under 0.3 eV, since exact exchange on so few k-points can open a false gap."], "states": {"about": "All of these are r²SCAN+rVV10's, unless a key names another method. An atom's number is its place in the cell, and a bonded neighbour is any atom within about 1.3 times the sum of the covalent radii, which at a saddle can be a mere contact. Energies count from the surface before the step, with any arriving gas far away. An imaginary wavenumber is from DFT's curvature along a direction that the optimiser's model gave, so its size is roughly a lower limit. An atom's moment is that within its Voronoi cell. A slab's gap and edges are those of the whole thin slab at its k-points, surface states and underside included, so they aren't the material's own. Those points omit Γ, so they can overstate even the slab's gap, and serve only to compare states. Where a molecule has no bound empty level, its LUMO is a state of its box. The dipole is the whole cell's, and is positive where its positive end is on top. Bader's charges are left out where their basins were doubtful, and on a slab with covalent bonds between like atoms, where their signs can mislead. Hirshfeld's are on another scale, and are usually several times smaller. ", "in_order": [{"state": "the surface before the step", "is": "a minimum", "lengths_Å": {"Si49–Si41": 2.48}, "bonded_neighbours_Å": {"Si41": "Si50 2.38, Si37 2.43, Si34 2.46, Si49 2.48", "Si49": "Cl73 2.06, Cl81 2.06, Cl83 2.07, Si41 2.48"}, "hirshfeld_charges_e": {"Si41": 0.0, "Si49": 0.23}, "gap_eV": {"r²SCAN+rVV10": 1.66, "HSE06-D3(BJ)": 2.12}, "band_edges_from_the_vacuum_eV": {"r²SCAN+rVV10": {"highest_filled": -6.32, "lowest_empty": -4.66}, "HSE06-D3(BJ)": {"highest_filled": -6.62, "lowest_empty": -4.51}}, "dipole_e_Å": -0.7}, {"state": "the arriving gas", "is": "a molecule of F₂", "lengths_Å": {"F85–F86": 1.4}, "bonded_neighbours_Å": {"F85": "F86 1.40", "F86": "F85 1.40"}, "hirshfeld_charges_e": {"F85": 0.0, "F86": 0.0}, "homo_lumo_gap_eV": {"r²SCAN+rVV10": 4.66, "HSE06-D3(BJ)": 7.13}}, {"state": "the path's start", "is": "a minimum", "energy_eV": -0.14, "lengths_Å": {"F85–F86": 1.41, "Si49–F85": 6.27, "Si41–F86": 6.72, "Si49–Si41": 2.48}, "bonded_neighbours_Å": {"Si41": "Si50 2.38, Si37 2.43, Si34 2.46, Si49 2.48", "Si49": "Cl73 2.06, Cl81 2.06, Cl83 2.07, Si41 2.48", "F85": "F86 1.41", "F86": "F85 1.41"}, "hirshfeld_charges_e": {"Si41": 0.01, "Si49": 0.23, "F85": 0.0, "F86": 0.0}, "gap_eV": {"r²SCAN+rVV10": 0.92, "HSE06-D3(BJ)": 2.11}, "dipole_e_Å": -0.71}, {"state": "the saddle", "is": "a saddle", "energy_eV": 0.17, "lengths_Å": {"F85–F86": 1.61, "Si49–F85": 5.78, "Si41–F86": 5.08, "Si49–Si41": 2.49}, "bonded_neighbours_Å": {"Si41": "Si50 2.38, Si37 2.44, Si34 2.48, Si49 2.49", "Si49": "Cl81 2.05, Cl73 2.05, Cl83 2.06, Si41 2.49", "F85": "F86 1.61", "F86": "F85 1.61"}, "hirshfeld_charges_e": {"Si41": 0.01, "Si49": 0.24, "F85": -0.12, "F86": -0.13}, "moments_muB": {"cell": 0.0, "F86": 0.2, "F85": 0.18}, "gap_eV": {"r²SCAN+rVV10": 0.05, "HSE06-D3(BJ)": 0.2}, "dipole_e_Å": -0.88}, {"state": "the path's end", "is": "a minimum", "energy_eV": -6.97, "lengths_Å": {"F85–F86": 2.38, "Si49–F85": 5.32, "Si41–F86": 2.94, "Si49–Si41": 2.48}, "bonded_neighbours_Å": {"Si41": "Si50 2.37, Si34 2.47, Si37 2.48, Si49 2.48", "Si49": "Cl81 2.05, Cl73 2.05, Cl83 2.05, Si41 2.48", "F85": "Si44 1.65", "F86": "Si52 1.61"}, "hirshfeld_charges_e": {"Si41": 0.02, "Si49": 0.25, "F85": -0.15, "F86": -0.16}, "gap_eV": {"r²SCAN+rVV10": 1.65, "HSE06-D3(BJ)": 2.11}, "dipole_e_Å": -0.69, "other_bonds_since_the_reactants": "Si44–F85 and Si52–F86 formed, and Si44–Si52 parted"}]}, "structures": {"about": "Positions in Å of the reacting groups and the atoms that hold them, with the vacuum along +z. The minima and saddles are r²SCAN+rVV10's. The slab is periodic in its plane, so two bonded atoms may be printed a cell apart.", "the path's start": "Si34 2.80 8.09 12.64; Si37 5.37 5.47 12.47; Si41 4.25 6.81 14.15; Si44 6.78 4.12 13.77; Si49 3.66 6.35 16.52; Si50 6.27 7.76 14.99; Si52 5.31 2.70 14.94; Cl73 3.27 8.35 16.82; Cl81 5.41 5.74 17.42; Cl83 2.29 5.55 17.85; F85 8.38 2.81 18.61; F86 7.22 3.41 19.13", "the saddle": "Si34 2.82 8.09 12.64; Si37 5.41 5.42 12.57; Si41 4.28 6.83 14.20; Si44 6.83 4.06 13.92; Si49 3.73 6.47 16.61; Si50 6.31 7.78 14.99; Si52 5.34 2.56 15.02; Cl73 3.40 8.47 16.90; Cl81 5.42 5.86 17.59; Cl83 2.28 5.64 17.81; F85 8.35 3.00 16.77; F86 6.85 3.51 17.05", "the path's end": "Si34 2.81 8.11 12.65; Si37 5.36 5.40 12.54; Si41 4.25 6.84 14.22; Si44 7.01 4.08 13.60; Si49 3.66 6.66 16.62; Si50 6.32 7.71 14.97; Si52 4.51 2.67 15.80; Cl73 3.63 8.70 16.85; Cl81 5.20 5.79 17.66; Cl83 2.09 6.11 17.82; F85 6.59 2.76 14.49; F86 4.84 4.17 15.29"}, "notes_on_the_results": {"doubts": ["The layer is crowded, with a Cl of the reacting atom 3.04 Å from another atom's, and the energies include that strain or its relief.", "By the path's end, Si44–Si52 parted too. The search didn't ask for that, and the energies include it.", "In the saddle the slab has no gap over its k-points, as where a carrier spreads through it, so its total moment is only the one that was imposed. ", "The single point of the saddle, whose energy is the one used, lies 0.05 eV below the run that made its structure, so the two are probably in different electronic states."]}, "run_times": ["search for the lowest product with the learned potential PET-MAD and D3(BJ), 3 runs (82 to 86 atoms): 224 to 278 s each on 16 vCPUs (AMD EPYC).", "relaxations with the learned potential PET-MAD and D3(BJ) (84 atoms): 133 s on 8 vCPUs (AMD EPYC).", "search for the step's paths with the learned potential PET-MAD and D3(BJ), 2 runs (86 atoms): 2,356 to 4,326 s each on 16 vCPUs (AMD EPYC).", "starts for a second search with the learned potential PET-MAD and D3(BJ), 2 runs (86 atoms): 295 to 338 s each on 8 vCPUs (AMD EPYC).", "searches for saddles and their ends with a learned potential, and not DFT, 2 runs (86 atoms): 110 to 111 s each on one shared H100.", "first guesses at the step's saddles with the learned potential PET-MAD and D3(BJ) (86 atoms): 245 s on 16 vCPUs (AMD EPYC).", "relaxations with a learned potential, and not DFT (81 atoms): 37 s on one shared H100.", "checks of the proposed structures with the learned potential PET-MAD and D3(BJ) (86 atoms): 36 s on 8 vCPUs (AMD EPYC).", "single points of a molecule or a capped cluster in HSE06-D3(BJ), ωB97M-V, r²SCAN+rVV10, in a triple-zeta basis, in PySCF (30 atoms): 510 s on 16 vCPUs (AMD EPYC).", "single points of a molecule or a capped cluster in HSE06-D3(BJ), ωB97M-V, r²SCAN+rVV10, in a triple-zeta basis, in PySCF (2 atoms): 13 s on 8 vCPUs (AMD EPYC).", "single points of a molecule or a capped cluster in HSE06-D3(BJ), ωB97M-V, r²SCAN+rVV10, in a triple-zeta basis, in PySCF, 2 runs (32 atoms): 328 to 455 s each on 32 vCPUs (AMD EPYC).", "search for open lines to the bond with the learned potential PET-MAD and D3(BJ) (86 atoms): 752 s on 16 vCPUs (AMD EPYC)."]}